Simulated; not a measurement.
{"formula": "HfTi6Sn", "space_group": "Amm2", "property": "electric field gradients and quadrupole couplings", "method": {"name": "r²SCAN", "program": "dft", "known_error": "In our tests on 74 crystals, none a known magnet or with a U, 83 quadrupole couplings lay typically 10% from the measured ones, but small ones can be far off, and in four salts with nearly degenerate d orbitals Fe's Mössbauer splittings were mostly 1.6 to 3 times too large."}, "notes": ["The gradients are for atoms at rest. Vzz is the tensor's principal value of largest size. A coupling is the size of eQVzz/h, for the isotope's tabulated quadrupole moment Q (Stone, IAEA, INDC(NDS)-0833, 2021). A site's number counts its element's sites in the structure's order.", "Spin–orbit coupling is left out, which can move the gradients at and beside Hf and Sn. In our tests it moved some heavy elements' by next to nothing, and Bi's in Bi₂Se₃ by over half.", "The gradients are those of the magnetic state, whose order, uneven filling of the orbitals or slight distortion can give a site a gradient or an asymmetry that the structure's symmetry forbids. Where it makes a site's atoms differ, the largest is given. An NQR line leaves out the hyperfine field of that order, which would split it.", "The remaining notes are on the crystal's structure and ground state.", "r²SCAN can give a metal moments that are too large, or that the real one lacks, and can choose the wrong order."], "caution": "Some of these results are doubtful; see the notes after them.", "values": {"sites": {"Hf": {"Vzz_1e21_V_per_m2": -15.3, "asymmetry": 0.68, "isotope": "177Hf", "quadrupole_coupling_size_MHz": 1244, "highest_NQR_line_MHz": 253}, "Ti1": {"Vzz_1e21_V_per_m2": -2.47, "asymmetry": 0.1, "Vzz_axis": "along b", "isotope": "49Ti", "quadrupole_coupling_size_MHz": 14.7, "highest_NQR_line_MHz": 3.15}, "Ti2": {"Vzz_1e21_V_per_m2": 5.14, "asymmetry": 0.25, "Vzz_axis": "along b", "isotope": "49Ti", "quadrupole_coupling_size_MHz": 30.7, "highest_NQR_line_MHz": 6.53}, "Ti3": {"Vzz_1e21_V_per_m2": -2.69, "asymmetry": 0.73, "Vzz_axis": "towards a neighbouring Hf", "isotope": "49Ti", "quadrupole_coupling_size_MHz": 16.1, "highest_NQR_line_MHz": 3.25}, "Ti4": {"Vzz_1e21_V_per_m2": 1.88, "asymmetry": 0.44, "Vzz_axis": "towards a neighbouring Sn", "isotope": "49Ti", "quadrupole_coupling_size_MHz": 11.2, "highest_NQR_line_MHz": 2.36}, "Sn": {"Vzz_1e21_V_per_m2": -5.03, "asymmetry": 0.72}}}, "structure": {"cell": {"a": 4.566, "b": 6.846, "c": 9.455}, "sites": [["Hf", "2a", 0, 0, 0], ["Ti", "2a", 0, 0, 0.4939], ["Ti", "2b", 0.5, 0, 0.7839], ["Ti", "4d", 0, 0.2208, 0.7452], ["Ti", "4e", 0.5, 0.2357, 0.52], ["Sn", "2b", 0.5, 0, 0.2624]], "relaxed_in": "r²SCAN", "starting_structure": "a calculated one from the Alexandria database"}, "ground_state": {"method": "r²SCAN", "program": "dft", "energy_above_hull_meV_per_atom": 74, "magnetic_order": "ferromagnetic"}, "notes_on_the_results": {"notes": ["At Hf and Sn, a coarser mesh of k-points may change the gradient by up to a quarter, or by 0.04 × 10²¹ V/m² where it is small."]}, "run_times": {"this_property": ["r²SCAN single point with electric field gradients, 2 runs (8 atoms, spin-polarised): 2.0 min (1,344 k-points) and 5.8 min (2,592 k-points) on 16 vCPUs (Intel Xeon)."]}}